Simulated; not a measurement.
{"formula": "Ba2PdGa5", "space_group": "Cmcm", "property": "plasma frequency and Fermi velocity", "method": {"name": "r²SCAN", "program": "The DFT code and BoltzTraP2 26.3.1", "known_error": "In our tests on 28 metals, its plasma frequencies missed the measured ones by 13% in the median and were mostly too high, most of all in the magnets Fe and FeSn, at 1.7 and 2.6 times the measured."}, "notes": ["BoltzTraP2 interpolated the bands from 684 irreducible k-points. The sums over the Fermi surface are at 300 K, without spin–orbit coupling. The plasma frequency is Drude's, unscreened. All electrons are taken to have one mean free path λ, which isn't calculated. Correlations that make electrons heavier are left out."], "values": {"plasma_frequency_eV": 2.87, "rms_fermi_velocity_1e5_m_per_s": 4.94, "resistivity_times_mean_free_path_1e-16_ohm_m2": 31.8, "lowest_plasma_frequency_eV": 1.62, "highest_plasma_frequency_eV": 3.41, "resistivity_times_mean_free_path_along_best_axis_1e-16_ohm_m2": 24.0, "resistivity_times_mean_free_path_along_worst_axis_1e-16_ohm_m2": 83.8}, "structure": {"cell": {"a": 4.594, "b": 17.692, "c": 9.362}, "sites": [["Ba", "4a", 0, 0, 0], ["Ba", "4c", 0, 0.201, 0.25], ["Pd", "4c", 0, 0.5611, 0.25], ["Ga", "4c", 0, 0.4148, 0.25], ["Ga", "8f", 0, 0.1852, 0.6113], ["Ga", "8f", 0, 0.3546, 0.5155]], "relaxed_in": "r²SCAN", "starting_structure": "a calculated one from the Alexandria database"}, "ground_state": {"method": "r²SCAN", "program": "dft", "energy_above_hull_meV_per_atom": 81, "magnetic_order": "none"}, "notes_on_the_results": {"notes": ["The plasma frequency is 3.41 eV along c, 3.22 along a and 1.62 along b, with a root mean square of 2.87. On their own k-mesh, these sums have 0.31 states per eV and atom at the Fermi level.", "The resistivity times λ is 24.0 × 10⁻¹⁶ Ω m² along c, 24.6 along a and 83.8 along b, with a harmonic mean of 31.8."]}, "run_times": {"this_property": ["r²SCAN single point with band energies, 7 runs (16 atoms, 144 k-points): from 10 s (bands at 56 k-points) to 49 s (bands at 264 k-points) on 16 vCPUs, summing to 3.9 min.", "BoltzTraP2, band interpolation and Boltzmann transport, 4 runs (16 atoms, 8 bands): from 2 s (56 irreducible k-points) to 5 s (684 irreducible k-points) on 4 vCPUs (Intel Xeon), summing to 14 s.", "Together these used 63 vCPU-minutes."]}}